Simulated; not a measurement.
{"formula": "C18H12F2O6", "space_group": "P2_1/c", "property": "effective masses", "method": {"name": "r²SCAN+rVV10 without spin–orbit coupling or phonons, as the bare bands' conductivity masses, averaged over each edge's carriers at 300 K", "program": "The DFT code and BoltzTraP2 26.3.1"}, "notes": ["A carrier's mass is the harmonic mean over directions.", "The distance to the next band is the least at one k-point, among the states within 0.1 eV of the edge.", "Values are capped at 50 mₑ. A heavier mass is only rough, and the interpolation's noise can make it far too light.", "Coordinates of k are in the reciprocal axes of the conventional cell.", "The remaining notes are on the crystal's structure and ground state.", "In a crystal of molecules, the gap in r²SCAN+rVV10 was typically 35 to 45% narrower than by G₀W₀ in our tests."], "values": {"electron_mass_mₑ": 3.9, "electron_masses_by_direction_mₑ": {"along b": 1.4, "at 14° from c": 29, "at 14° from the normal to the bc plane": "over 50"}, "electron_density_of_states_mass_mₑ": 4.5, "effective_density_of_conduction_states_at_300_K_per_cm3": 2.4e+20, "conduction_bottom_at": "zone-boundary point k = (0.5, 0, 0)", "distance_to_the_next_conduction_band_eV": 0.0, "hole_mass_mₑ": 4.4, "hole_masses_by_direction_mₑ": {"along b": 1.5, "at 2° from c": "over 50", "at 2° from the normal to the bc plane": "over 50"}, "hole_density_of_states_mass_mₑ": 6.7, "effective_density_of_valence_states_at_300_K_per_cm3": 4.4e+20, "valence_top_at": "zone-boundary point k = (0.5, 0, 0)", "distance_to_the_next_valence_band_eV": 0.0}, "structure": {"cell": {"a": 14.035, "b": 3.866, "c": 13.812, "beta": 99.56}, "sites": [["C", "4e", 0.017, 0.0663, 0.4673], ["C", "4e", 0.0525, 0.2301, 0.3862], ["C", "4e", 0.1676, 0.1422, 0.2852], ["C", "4e", 0.246, 0.5892, 0.6067], ["C", "4e", 0.2918, 0.0397, 0.196], ["C", "4e", 0.2892, 0.5403, 0.5243], ["C", "4e", 0.3796, 0.2102, 0.2064], ["C", "4e", 0.3764, 0.1335, 0.035], ["C", "4e", 0.4235, 0.2434, 0.6242], ["H", "4e", -0.002, 0.2195, 0.3201], ["H", "4e", 0.0724, 0.0013, 0.9029], ["H", "4e", 0.1789, 0.7315, 0.6021], ["H", "4e", 0.2571, 0.6418, 0.4534], ["H", "4e", 0.4123, 0.1899, 0.7774], ["H", "4e", 0.4917, 0.1099, 0.6282], ["O", "4e", 0.1255, 0.1612, 0.7252], ["O", "4e", 0.1384, 0.0458, 0.3685], ["O", "4e", 0.2517, 0.5165, 0.7815], ["F", "4e", 0.4173, 0.1858, 0.9542]], "relaxed_in": "r²SCAN+rVV10", "starting_structure": "a measured one from the Crystallography Open Database"}, "ground_state": {"method": "r²SCAN+rVV10", "program": "dft", "energy_above_hull_meV_per_atom": 331, "magnetic_order": "none"}, "notes_on_the_results": {"notes": ["Electrons, whose edge lies at the zone-boundary point k = (0.5, 0, 0): 1.41 mₑ along b, 28.8 at 14° from c and 52 at 14° from the normal to the bc plane, with a harmonic mean of 3.92. Their density-of-states mass, with all bands and valleys, is 4.47 mₑ. At the edge's own wavevector, the next band lies 0.04 eV higher. Among the states within 0.1 eV of the edge, that vertical distance falls to zero.", "Holes, whose edge lies at the zone-boundary point k = (0.5, 0, 0): 1.48 mₑ along b, 140 at 2° from c and 4900 at 2° from the normal to the bc plane, with a harmonic mean of 4.40. Their density-of-states mass, with all bands and valleys, is 6.74 mₑ. At the edge's own wavevector, the next band lies 0.01 eV lower. Among the states within 0.1 eV of the edge, that vertical distance falls to zero.", "The remaining notes are on the crystal's structure and ground state.", "Its volume ends 6% smaller than in the measured structure from which it began. The calculation leaves out thermal and zero-point expansion."], "on_the_method": {"known_error": "We have no test on crystals of molecules or on bands as narrow as its electrons' and holes', whose masses depend strongly on the functional, and whose real carriers often hop as small polarons."}}, "run_times": {"this_property": ["r²SCAN+rVV10 single point with band energies, 4 runs (76 atoms, 18 k-points): from 9 s (bands at 25 k-points) to 2.3 min (bands at 320 k-points) on 16 vCPUs, summing to 3.6 min.", "BoltzTraP2, band interpolation and Boltzmann transport (76 atoms, 10 bands, 70 irreducible k-points): 4 s on 4 vCPUs (AMD EPYC).", "Together these used 58 vCPU-minutes."]}}